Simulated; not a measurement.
{"formula": "Sr5AuIn4", "space_group": "P4/mmm", "property": "electric field gradients and quadrupole couplings", "method": {"name": "r²SCAN", "program": "dft", "known_error": "These runs use's own PAW data, which differ from the ground state's."}, "notes": ["The gradients are for atoms at rest. Vzz is the tensor's principal value of largest size. A coupling is the size of eQVzz/h, for the isotope's tabulated quadrupole moment Q (Stone, IAEA, INDC(NDS)-0833, 2021). A site's number counts its element's sites in the structure's order.", "Spin–orbit coupling is left out, which can move the gradients at and beside Au and In. In our tests it moved some heavy elements' by next to nothing, and Bi's in Bi₂Se₃ by over half."], "caution": "Some of these results are doubtful; see the notes after them.", "values": {"sites": {"Sr1": {"Vzz_1e21_V_per_m2": -0.84, "asymmetry": 0.0, "isotope": "87Sr", "quadrupole_coupling_size_MHz": 6.16, "highest_NQR_line_MHz": 1.03}, "Sr2": {"Vzz_1e21_V_per_m2": 0.15, "asymmetry": 0.0, "isotope": "87Sr", "quadrupole_coupling_size_MHz": 1.09, "highest_NQR_line_MHz": 0.182}, "Sr3": {"Vzz_1e21_V_per_m2": null}, "Au": {"Vzz_1e21_V_per_m2": -4.8, "asymmetry": 0.0, "Vzz_axis": "along c", "isotope": "197Au", "quadrupole_coupling_size_MHz": 63.5, "highest_NQR_line_MHz": 31.8}, "In1": {"Vzz_1e21_V_per_m2": -0.47, "asymmetry": 0.0, "isotope": "115In", "quadrupole_coupling_size_MHz": 8.8, "highest_NQR_line_MHz": 1.47}, "In2": {"Vzz_1e21_V_per_m2": -1.44, "asymmetry": 0.0, "isotope": "115In", "quadrupole_coupling_size_MHz": 27.0, "highest_NQR_line_MHz": 4.49}}}, "structure": {"cell": {"a": 3.987, "c": 20.245}, "sites": [["Sr", "1a", 0, 0, 0], ["Sr", "2g", 0, 0, 0.2041], ["Sr", "2g", 0, 0, 0.4093], ["Au", "1d", 0.5, 0.5, 0.5], ["In", "2h", 0.5, 0.5, 0.1033], ["In", "2h", 0.5, 0.5, 0.3044]], "relaxed_in": "r²SCAN", "starting_structure": "a calculated one from the Alexandria database"}, "ground_state": {"method": "r²SCAN", "program": "dft", "energy_above_hull_meV_per_atom": 43, "magnetic_order": "none"}, "notes_on_the_results": {"notes": ["In 10²¹ V/m², Vzz comes out as +0.15 (asymmetry 0.00) at Sr3. That isn't given as a value, since it changes much with the k-points.", "At Au, a coarser mesh of k-points changes the gradient by 7%.", "By Löwdin's projections in the DFT code, Au's d orbitals hold 9.71 electrons, and dxy + dx²−y² − (dxz + dyz)/2 − dz² is 0.00, with z along the axis of Vzz. These counts move charge from anions to cations, so they compare only between sites with like neighbours, and to about 0.03 electron. A positive imbalance makes Vzz more positive, but uneven p orbitals, which aren't counted, often outweigh it.", "The gradient at Au is less sure than the known error says. Those of linear gold(I) were 11 to 38% too small, and those of square-planar gold(III) up to 1.9 mm/s off, most of all where the measured one is near zero.", "At Sr1, Sr2, In1 and In2, a coarser mesh of k-points may change the gradient by up to a quarter, or by 0.04 × 10²¹ V/m² where it is small."]}, "run_times": {"this_property": ["r²SCAN single point with electric field gradients (10 atoms, 1,350 k-points): 45 s on 4 vCPUs (Intel Xeon).", "r²SCAN single point with electric field gradients on a coarser k-mesh as a check (10 atoms, 576 k-points): 44 s on 4 vCPUs (Intel Xeon).", "r²SCAN single point (10 atoms, 324 k-points): 22 s on 4 vCPUs (AMD EPYC).", "Together these used 7.4 vCPU-minutes."]}}